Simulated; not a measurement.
{"series": "A molecule parts over two of the surface's atoms (the etchant: HCl; the proton's relay: none; the surface: bare monoclinic ZrO₂(001); the atoms to which its halves are drawn: Zr and O; the earlier steps' gas: HCl)", "what_changes": "the number of earlier steps on that atom", "about": "These values are gathered from the members' own records, and the series may have further members that aren't given here. A pair of members is compared in the methods that have both. The methods disagree on it if two put it in opposite orders, each by more than any stated margin, and it's otherwise too close to tell if one is within that margin. Signs are counted likewise. A percentage is null where the mean size is within the margin. Agreement between methods doesn't show that they're right.", "quantities": [{"quantity": "the largest rise on the whole way from the reactants to the products, any desorption included, in eV", "methods_and_checks": ["Plane-wave PAW DFT on slabs in VASP 6.6.1, with no zero-point terms. A learned potential proposed the structures, r²SCAN+rVV10 converged them, and any other method is a single point on those. This sort of step hasn't been checked against measurements. Where 17 saddles from the same search were set against experiments, mostly for small molecules on silicon and metals, r²SCAN+rVV10's energy from the gas was off by 0.38 eV on average (70% of their mean size), and too low in 16. These checks, and any counts of repeated searches, are from calculations in our DFT code, another code. The quickest 26 of 28 steps that were searched afresh in both codes had the same sort of outcome, though in one a search found only a part of the path. Their r²SCAN+rVV10 barriers and other energies differed by a mean 0.018 eV (under 2%), and by at most 0.05 eV but for two reaction energies (0.13 and 0.28 eV), whose searches probably found different products. The other 2 weren't compared. RPBE has no dispersion term, so can put a state that dispersion binds, as it does a large adsorbed molecule, far too high. The methods' agreement is therefore also counted without it."], "members": [{"member": "0", "note": "No saddle was found.", "r²SCAN+rVV10": 0.0}, {"member": "1", "note": "No saddle was found. In its path's product the new halogen lies nearer to a second cation, Zr87.", "r²SCAN+rVV10": 0.0}, {"member": "2", "note": "No saddle was found. In its path's product the new halogen lies nearer to a second cation, Zr87.", "r²SCAN+rVV10": 0.0}, {"member": "3", "note": "No stable product was found."}]}, {"quantity": "the reaction energy, in eV", "methods_and_checks": ["Plane-wave PAW DFT on slabs in VASP 6.6.1, with no zero-point terms. A learned potential proposed the structures, r²SCAN+rVV10 converged them, and any other method is a single point on those. This sort of step hasn't been checked against measurements. Where 17 saddles from the same search were set against experiments, mostly for small molecules on silicon and metals, r²SCAN+rVV10's energy from the gas was off by 0.38 eV on average (70% of their mean size), and too low in 16. These checks, and any counts of repeated searches, are from calculations in our DFT code, another code. The quickest 26 of 28 steps that were searched afresh in both codes had the same sort of outcome, though in one a search found only a part of the path. Their r²SCAN+rVV10 barriers and other energies differed by a mean 0.018 eV (under 2%), and by at most 0.05 eV but for two reaction energies (0.13 and 0.28 eV), whose searches probably found different products. The other 2 weren't compared. RPBE has no dispersion term, so can put a state that dispersion binds, as it does a large adsorbed molecule, far too high. The methods' agreement is therefore also counted without it."], "members": [{"member": "0", "note": "Its path ends as Cl (on 2 Zr) + H (on 1 O), with the surface's O66–Zr87 formed. It's to the lowest product found, which is at another bond or site than the path. The path's own is -1.69 eV in r²SCAN+rVV10. The lowest product also has Zr83–O89 formed, and Zr81–O89 parted, which its energy includes.", "r²SCAN+rVV10": -2.74, "HSE06-D3(BJ)": -2.87, "rev-vdW-DF2": -2.41, "RPBE": -1.62}, {"member": "1", "note": "Its path ends as *ZrCl–Cl + H (on 1 O), where Cl99 is shared with Zr87. It's to the lowest product found, which is at another bond or site than the path. The path's own is -1.21 eV in r²SCAN+rVV10.", "r²SCAN+rVV10": -1.94, "HSE06-D3(BJ)": -2.01, "rev-vdW-DF2": -1.69, "RPBE": -0.8}, {"member": "2", "note": "Its path ends as *ZrCl₂–Cl + H (on 1 O), where Cl101 is shared with Zr87. It's to the lowest product found, which is at another bond or site than the path. The path's own is -1.40 eV in r²SCAN+rVV10.", "r²SCAN+rVV10": -1.42, "HSE06-D3(BJ)": -1.43, "rev-vdW-DF2": -1.21, "RPBE": -0.49}], "agreement": {"margin": 0.03, "all methods but RPBE": {"on_each_member's_sign": {"agree": 3, "disagree": 0}, "on_each_pair's_order": {"agree": 3, "disagree": 0}}, "all methods": {"on_each_member's_sign": {"agree": 3, "disagree": 0}, "on_each_pair's_order": {"agree": 3, "disagree": 0}}, "HSE06-D3(BJ) against r²SCAN+rVV10": {"on_each_member's_sign": {"agree": 3, "disagree": 0}, "on_each_pair's_order": {"agree": 3, "disagree": 0}, "mean_difference": -0.07, "mean_absolute_difference_as_percent_of_the_mean_size": 3.4, "mean_absolute_difference_in_changes_between_members_as_percent_of_their_mean_size": 9.1}, "rev-vdW-DF2 against r²SCAN+rVV10": {"on_each_member's_sign": {"agree": 3, "disagree": 0}, "on_each_pair's_order": {"agree": 3, "disagree": 0}, "mean_difference": 0.263, "mean_absolute_difference_as_percent_of_the_mean_size": 13.0, "mean_absolute_difference_in_changes_between_members_as_percent_of_their_mean_size": 9.1}, "RPBE against r²SCAN+rVV10": {"on_each_member's_sign": {"agree": 3, "disagree": 0}, "on_each_pair's_order": {"agree": 3, "disagree": 0}, "mean_difference": 1.06, "mean_absolute_difference_as_percent_of_the_mean_size": 52.3, "mean_absolute_difference_in_changes_between_members_as_percent_of_their_mean_size": 15.9}}}, {"quantity": "the adsorption energy, in eV", "methods_and_checks": ["Plane-wave PAW DFT on slabs in VASP 6.6.1, with no zero-point terms. A learned potential proposed the structures, r²SCAN+rVV10 converged them, and any other method is a single point on those. This sort of step hasn't been checked against measurements. Where 17 saddles from the same search were set against experiments, mostly for small molecules on silicon and metals, r²SCAN+rVV10's energy from the gas was off by 0.38 eV on average (70% of their mean size), and too low in 16. These checks, and any counts of repeated searches, are from calculations in our DFT code, another code. The quickest 26 of 28 steps that were searched afresh in both codes had the same sort of outcome, though in one a search found only a part of the path. Their r²SCAN+rVV10 barriers and other energies differed by a mean 0.018 eV (under 2%), and by at most 0.05 eV but for two reaction energies (0.13 and 0.28 eV), whose searches probably found different products. The other 2 weren't compared. RPBE has no dispersion term, so can put a state that dispersion binds, as it does a large adsorbed molecule, far too high. The methods' agreement is therefore also counted without it."], "members": [{"member": "1", "note": "In its path's product the new halogen lies nearer to a second cation, Zr87.", "r²SCAN+rVV10": -0.52, "HSE06-D3(BJ)": -0.52, "rev-vdW-DF2": -0.44, "RPBE": 0.14}, {"member": "3", "note": "Its own record lists a doubt. Its path starts with one bond already parted, for which no saddle was located.", "r²SCAN+rVV10": -0.42, "HSE06-D3(BJ)": -0.4, "rev-vdW-DF2": -0.35, "RPBE": 0.09}], "agreement": {"margin": 0.03, "all methods but RPBE": {"on_each_member's_sign": {"agree": 2, "disagree": 0}, "on_each_pair's_order": {"agree": 1, "disagree": 0}}, "all methods": {"on_each_member's_sign": {"agree": 0, "disagree": 2}, "on_each_pair's_order": {"agree": 0, "disagree": 1}}, "HSE06-D3(BJ) against r²SCAN+rVV10": {"on_each_member's_sign": {"agree": 2, "disagree": 0}, "on_each_pair's_order": {"agree": 1, "disagree": 0}, "mean_difference": 0.01, "mean_absolute_difference_as_percent_of_the_mean_size": 2.1, "mean_absolute_difference_in_changes_between_members_as_percent_of_their_mean_size": 20.0}, "rev-vdW-DF2 against r²SCAN+rVV10": {"on_each_member's_sign": {"agree": 2, "disagree": 0}, "on_each_pair's_order": {"agree": 1, "disagree": 0}, "mean_difference": 0.075, "mean_absolute_difference_as_percent_of_the_mean_size": 16.0, "mean_absolute_difference_in_changes_between_members_as_percent_of_their_mean_size": 10.0}, "RPBE against r²SCAN+rVV10": {"on_each_member's_sign": {"agree": 0, "disagree": 2}, "on_each_pair's_order": {"agree": 0, "disagree": 1}, "mean_difference": 0.585, "mean_absolute_difference_as_percent_of_the_mean_size": 124.5, "mean_absolute_difference_in_changes_between_members_as_percent_of_their_mean_size": 150.0}}}]}